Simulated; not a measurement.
{"material": "amorphous SiO₂/largely crystalline HfO₂ with an oxide layer of 75% Ta and 25% Sr", "family": "dipole layers between amorphous silica and largely crystalline hafnia", "design": {"dopant": "Ta", "codopant": "Sr", "share": 25}, "added_cations_1e14_per_cm2": {"Sr": 1.81, "Ta": 5.44}, "method": "Learned potentials made this structure. NEP89 quenched the two films, and PET-MAD relaxed them, and then, with every mass set to 25 u, melted the middle of the stack at 5000 K, held it at 3200 K for 4.5 ps, cooled it to 1400 K in 9 ps and then to 100 K, and relaxed it. r²SCAN at 500 eV (PAW, Γ point, dipole correction) then relaxed it for up to 12 steps, towards 0.12 eV/Å. Atoms tagged 0 stayed where the potentials put them, and those tagged 2 moved as one body. The undoped stacks' and crystalline oxides' values were calculated beforehand in the DFT code, with the same PAW files. A threshold shift is the vacuum step of a blank, which is the same stack with a layer of HfO₂, less this stack's.", "check_against_measurements": "This method missed its check: for six elements, differences between mean shifts were 0.32 V off, where 0.25 was allowed and predicting no change gives 0.44. That supports a large change's direction, and not its size. The other quantities are unchecked. Measured with Sr alone, in other stacks: the most negative of five caps of unknown dose (Kirsch et al., Applied Physics Letters, 2008), whose shifts were 0.25 to 0.6 V in size (Sivasubramani et al., VLSI Symposium 2007).", "limits": "There is no silicon channel, gate metal or fixed charge, and the layer was put at the interface by hand. The potentials have no explicit long-range electrostatics. PET-MAD's energies favour large dipoles more than r²SCAN's do, so it probably exaggerates differences between layers. The slab's free faces can set its gap. The melt's height is fixed by an assumed volume for each oxide, which the added thickness mostly repeats.", "note": "This is one small glass. Its step scatters from glass to glass by 0.6 to 1.2 V, depending on the layer, so only the mean of many is a prediction. A state's shares are as the DFT code divides it among the atoms, and another division would give other shares.", "zero_of_the_shifts": "The blank only adds HfO₂ to HfO₂, which should shift nothing, yet its vacuum step lies 0.26 ± 0.05 V from that of the stack with no layer, for an unknown cause. So the zero of these shifts is unsure by about that much, and those from the blank were mostly more negative than the measured ones.", "threshold_shift_of_all_cells_V": {"mean": -0.465, "standard_error": 0.065, "cells": 127, "mean_from_the_stack_with_no_layer": -0.205}, "r2SCAN": {"vacuum_step_hafnia_less_silica_eV": -0.834, "slab_gap_eV": 4.12, "highest_filled_state_shares": {"O": 0.96, "Si": 0.01, "Hf": 0.01, "Ta": 0.02, "Sr": 0.0}, "lowest_empty_state_shares": {"O": 0.37, "Si": 0.0, "Hf": 0.41, "Ta": 0.22, "Sr": 0.0}, "threshold_shift_V": -0.164, "largest_force_left_eV_per_angstrom": 0.077, "dopants": {"Sr": {"effective_coordination_number": 6.45, "oxygen_bond_angstrom": 2.601, "share_of_its_oxygens_on_Si": 0.53, "share_of_its_oxygens_on_Hf": 0.27}, "Ta": {"effective_coordination_number": 5.12, "oxygen_bond_angstrom": 1.943, "share_of_its_oxygens_on_Si": 0.29, "share_of_its_oxygens_on_Hf": 0.57}}, "Si_O_Si_bridges": 43, "oxygens_on_one_Si": 10, "O_O_bonds": 0}, "structure_from_the_learned_potentials": {"cell_angstrom": [10.5, 10.5, 30.0], "elements": "O O Si Si Si Si O Si O O O Si O O O O O O O O Si Si Si Si O O O O O O O Si O O O O O O Si O Si O O O Si Si Si Si O O Si Si Si O O O Si O O O O O O Si Si Si O O O O O O Hf O O O Hf O Hf O O Hf Hf O Hf O O O O Hf O Hf Hf O O O O O O O O O O O O O O O O Hf O O Hf Hf O Hf O O O O Hf Hf Hf O Hf Hf Hf Hf O O O O O O Hf O O O O Hf Hf O O Hf Ta Ta O O O Ta Ta Ta O O Sr Ta O O O O O O O O Sr O O O O", "tags": "0100001111100111010100100100001000100110110110111110111110110001001100001121112222212221222111221122212121111112122221121212122112112221121121211111111111111111111111111", "positions_angstrom": [[1.488, 1.186, 7.154], [3.465, 1.582, 9.868], [5.208, 3.607, 6.498], [2.001, 6.512, 8.718], [0.108, 1.765, 7.848], [2.524, 10.424, 6.928], [9.202, 3.088, 11.267], [8.523, 0.184, 12.482], [3.686, 3.347, 11.866], [2.85, 0.759, 12.239], [4.232, 4.514, 15.162], [10.142, 4.735, 8.148], [2.964, 9.984, 8.446], [9.319, 8.201, 10.617], [4.53, 9.911, 10.758], [7.706, 1.348, 13.255], [0.076, 7.246, 5.354], [2.535, 10.006, 15.752], [6.92, 10.474, 6.366], [6.049, 7.715, 17.344], [5.449, 0.636, 6.7], [6.545, 5.991, 6.639], [4.066, 4.928, 11.764], [3.738, 6.014, 6.362], [5.057, 3.62, 8.114], [6.708, 3.92, 10.21], [7.717, 6.801, 5.883], [5.443, 2.107, 6.021], [2.614, 6.814, 5.53], [1.752, 9.341, 5.996], [2.056, 7.223, 10.145], [5.653, 4.68, 9.177], [9.348, 0.839, 7.339], [1.266, 7.563, 7.722], [4.455, 9.929, 13.738], [9.539, 5.99, 7.327], [3.376, 6.123, 7.948], [2.91, 8.52, 12.242], [8.278, 4.151, 10.423], [9.103, 8.836, 6.469], [3.752, 9.894, 12.267], [0.052, 1.571, 9.446], [10.342, 3.314, 7.368], [10.004, 0.745, 11.982], [5.608, 4.888, 14.356], [9.23, 7.217, 6.283], [2.87, 2.072, 11.3], [3.994, 10.491, 15.274], [4.541, 5.233, 10.229], [8.904, 4.192, 8.982], [10.364, 1.938, 10.992], [4.172, 0.146, 9.325], [2.011, 7.278, 11.781], [6.728, 3.757, 14.191], [8.691, 5.568, 11.032], [0.596, 7.228, 12.526], [8.359, 7.105, 11.435], [7.96, 9.428, 8.563], [1.3, 2.64, 11.361], [7.772, 10.381, 11.04], [6.523, 4.466, 6.072], [3.907, 4.44, 5.935], [3.986, 0.092, 6.18], [7.975, 9.052, 10.134], [1.427, 7.761, 6.106], [8.323, 10.082, 7.137], [5.185, 5.341, 12.829], [2.701, 5.784, 12.106], [5.176, 6.732, 6.172], [1.083, 5.178, 8.758], [6.45, 5.825, 8.29], [5.37, 0.556, 8.319], [7.265, 1.634, 20.368], [3.718, 5.691, 18.874], [7.51, 4.351, 22.824], [8.48, 6.899, 13.012], [5.597, 9.586, 18.317], [9.291, 5.668, 20.977], [7.511, 8.132, 24.203], [0.515, 6.885, 22.621], [4.01, 4.356, 22.833], [5.761, 5.467, 23.107], [4.009, 8.134, 24.208], [9.313, 8.274, 20.696], [5.761, 0.223, 23.115], [0.51, 4.356, 22.833], [9.26, 1.586, 24.595], [1.605, 1.946, 16.581], [2.259, 1.59, 24.603], [4.01, 2.886, 24.227], [5.761, 1.588, 24.593], [0.5, 7.107, 20.553], [7.372, 7.432, 20.436], [6.592, 0.943, 18.594], [2.261, 9.283, 24.64], [2.26, 4.035, 24.646], [9.702, 1.424, 15.076], [0.922, 0.448, 19.007], [9.257, 4.031, 24.645], [0.513, 9.61, 22.823], [4.003, 1.637, 22.64], [7.567, 9.136, 19.1], [2.259, 6.84, 24.586], [7.888, 3.225, 19.268], [7.509, 1.633, 22.638], [2.502, 2.876, 20.27], [9.418, 3.976, 14.588], [5.826, 5.936, 20.997], [0.17, 3.359, 19.454], [6.102, 2.958, 17.881], [5.525, 2.87, 19.994], [3.998, 6.886, 22.622], [9.502, 9.712, 19.101], [0.512, 8.133, 24.208], [5.762, 9.279, 24.635], [2.26, 0.229, 23.12], [7.51, 9.606, 22.816], [2.398, 8.234, 20.81], [5.499, 8.304, 20.108], [4.009, 9.61, 22.823], [0.546, 0.266, 15.978], [0.51, 2.886, 24.227], [4.095, 1.63, 20.535], [9.262, 6.836, 24.575], [0.723, 1.766, 20.467], [9.26, 5.466, 23.107], [2.26, 5.473, 23.112], [4.109, 6.872, 20.443], [5.754, 0.476, 21.085], [5.764, 4.032, 24.646], [4.114, 3.031, 17.515], [2.302, 0.382, 21.042], [5.759, 6.839, 24.573], [0.512, 1.638, 22.64], [7.51, 2.884, 24.223], [2.196, 5.654, 20.979], [9.237, 0.782, 20.602], [9.259, 9.276, 24.633], [0.514, 5.853, 19.01], [9.179, 4.756, 19.135], [9.262, 0.223, 23.116], [8.608, 7.477, 15.765], [7.509, 6.879, 22.619], [2.088, 4.563, 19.159], [8.146, 2.486, 14.75], [0.263, 4.717, 15.827], [7.943, 6.442, 18.769], [3.527, 8.433, 18.401], [5.087, 10.09, 16.409], [9.672, 7.89, 14.234], [2.355, 9.519, 19.407], [7.274, 6.471, 16.793], [9.314, 4.915, 17.084], [9.694, 10.075, 17.216], [3.841, 6.668, 16.634], [2.984, 3.03, 15.931], [6.198, 6.192, 15.158], [8.689, 9.373, 13.362], [0.704, 8.508, 18.979], [7.237, 2.26, 16.339], [6.477, 4.818, 17.331], [3.918, 0.274, 19.062], [1.585, 3.81, 14.672], [0.341, 9.194, 14.731], [0.357, 4.751, 12.654], [1.844, 4.638, 17.057], [3.911, 1.638, 15.066], [7.02, 7.804, 10.731], [0.366, 6.327, 14.988]]}, "structure_after_r2SCAN": {"cell_angstrom": [10.5, 10.5, 30.0], "elements": "O O Si Si Si Si O Si O O O Si O O O O O O O O Si Si Si Si O O O O O O O Si O O O O O O Si O Si O O O Si Si Si Si O O Si Si Si O O O Si O O O O O O Si Si Si O O O O O O Hf O O O Hf O Hf O O Hf Hf O Hf O O O O Hf O Hf Hf O O O O O O O O O O O O O O O O Hf O O Hf Hf O Hf O O O O Hf Hf Hf O Hf Hf Hf Hf O O O O O O Hf O O O O Hf Hf O O Hf Ta Ta O O O Ta Ta Ta O O Sr Ta O O O O O O O O Sr O O O O", "tags": "0100001111100111010100100100001000100110110110111110111110110001001100001121112222212221222111221122212121111112122221121212122112112221121121211111111111111111111111111", "positions_angstrom": [[1.488, 1.186, 7.154], [3.498, 1.586, 9.871], [5.208, 3.607, 6.498], [2.001, 6.512, 8.718], [0.108, 1.765, 7.848], [2.524, 10.424, 6.928], [9.302, 3.11, 11.256], [8.731, 0.206, 12.444], [3.832, 3.388, 11.856], [3.033, 0.804, 12.274], [4.736, 4.592, 15.012], [10.142, 4.735, 8.148], [2.964, 9.984, 8.446], [9.377, 8.116, 10.502], [4.642, 9.928, 10.708], [7.933, 1.387, 13.195], [0.076, 7.246, 5.354], [2.994, 10.098, 15.657], [6.92, 10.474, 6.366], [6.51, 7.859, 17.153], [5.449, 0.636, 6.7], [6.545, 5.991, 6.639], [4.231, 4.965, 11.764], [3.738, 6.014, 6.362], [5.057, 3.62, 8.114], [6.709, 3.867, 10.18], [7.717, 6.801, 5.883], [5.443, 2.107, 6.021], [2.614, 6.814, 5.53], [1.752, 9.341, 5.996], [2.19, 7.224, 10.126], [5.653, 4.68, 9.177], [9.348, 0.839, 7.339], [1.266, 7.563, 7.722], [4.808, 9.972, 13.609], [9.539, 5.99, 7.327], [3.376, 6.123, 7.948], [3.123, 8.568, 12.243], [8.272, 4.123, 10.444], [9.103, 8.836, 6.469], [3.958, 9.947, 12.236], [0.111, 1.601, 9.436], [10.342, 3.314, 7.368], [10.207, 0.749, 11.931], [6.066, 5.016, 14.166], [9.23, 7.217, 6.283], [2.992, 2.112, 11.321], [4.444, 10.588, 15.14], [4.563, 5.274, 10.199], [8.925, 4.219, 9.012], [10.485, 1.981, 10.977], [4.172, 0.146, 9.325], [2.246, 7.339, 11.748], [7.222, 3.933, 13.929], [8.586, 5.55, 11.066], [0.793, 7.343, 12.4], [8.422, 7.112, 11.446], [7.96, 9.428, 8.563], [1.424, 2.684, 11.338], [7.969, 10.401, 11.014], [6.523, 4.466, 6.072], [3.907, 4.44, 5.935], [3.986, 0.092, 6.18], [8.051, 9.05, 10.13], [1.427, 7.761, 6.106], [8.323, 10.082, 7.137], [5.476, 5.396, 12.668], [2.913, 5.868, 12.149], [5.176, 6.732, 6.172], [1.083, 5.178, 8.758], [6.45, 5.825, 8.29], [5.37, 0.556, 8.319], [7.844, 1.82, 20.121], [4.278, 5.859, 18.594], [8.089, 4.565, 22.545], [8.801, 6.94, 12.984], [6.162, 9.76, 18.115], [9.86, 5.87, 20.705], [8.089, 8.346, 23.924], [1.094, 7.099, 22.342], [4.589, 4.571, 22.554], [6.34, 5.682, 22.828], [4.587, 8.349, 23.93], [9.878, 8.459, 20.43], [6.339, 0.438, 22.837], [1.089, 4.57, 22.554], [9.839, 1.8, 24.317], [2.018, 2.1, 16.316], [2.838, 1.805, 24.324], [4.589, 3.101, 23.948], [6.339, 1.802, 24.314], [1.06, 7.283, 20.272], [7.939, 7.601, 20.176], [7.141, 1.123, 18.365], [2.839, 9.497, 24.361], [2.839, 4.25, 24.367], [10.122, 1.512, 14.804], [1.473, 0.623, 18.744], [9.835, 4.245, 24.366], [1.092, 9.824, 22.544], [4.581, 1.852, 22.361], [8.136, 9.295, 18.826], [2.838, 7.055, 24.308], [8.435, 3.401, 19.025], [8.088, 1.847, 22.359], [3.058, 3.06, 20.03], [9.892, 4.057, 14.403], [6.386, 6.139, 20.706], [0.732, 3.537, 19.214], [6.579, 3.136, 17.69], [6.087, 3.07, 19.767], [4.577, 7.1, 22.344], [10.063, 9.884, 18.861], [1.091, 8.347, 23.929], [6.341, 9.493, 24.356], [2.839, 0.443, 22.842], [8.089, 9.82, 22.538], [2.944, 8.438, 20.578], [6.084, 8.515, 19.901], [4.587, 9.824, 22.544], [1.008, 0.395, 15.711], [1.089, 3.1, 23.949], [4.657, 1.816, 20.264], [9.84, 7.05, 24.296], [1.288, 1.946, 20.198], [9.839, 5.681, 22.828], [2.839, 5.687, 22.833], [4.668, 7.083, 20.143], [6.316, 0.674, 20.814], [6.342, 4.247, 24.367], [4.577, 3.118, 17.345], [2.87, 0.571, 20.763], [6.337, 7.053, 24.295], [1.091, 1.852, 22.362], [8.089, 3.098, 23.945], [2.773, 5.857, 20.698], [9.807, 0.954, 20.358], [9.838, 9.49, 24.354], [1.081, 6.028, 18.732], [9.74, 4.909, 18.881], [9.84, 0.437, 22.837], [9.12, 7.575, 15.65], [8.087, 7.094, 22.34], [2.658, 4.739, 18.914], [8.572, 2.598, 14.559], [0.794, 4.798, 15.604], [8.479, 6.584, 18.502], [4.101, 8.547, 18.24], [5.588, 10.195, 16.207], [10.101, 7.994, 14.06], [2.906, 9.7, 19.162], [7.723, 6.628, 16.586], [9.872, 4.948, 16.868], [10.205, 10.211, 16.962], [4.296, 6.884, 16.367], [3.465, 3.147, 15.729], [6.622, 6.356, 14.928], [8.945, 9.406, 13.32], [1.265, 8.679, 18.714], [7.706, 2.41, 16.146], [6.964, 4.956, 17.083], [4.48, 0.432, 18.81], [2.093, 3.913, 14.422], [0.796, 9.328, 14.429], [0.506, 4.867, 12.466], [2.39, 4.757, 16.813], [4.377, 1.721, 14.892], [7.073, 7.884, 10.846], [0.83, 6.424, 14.792]]}, "run_times": ["melt and quench of 2 cells with the learned potential PET-MAD, 64 runs (169 atoms): 2,132 to 3,980 s each on 4 vCPUs (AMD EPYC, Intel Xeon).", "r²SCAN relaxation, 128 runs (169 atoms): 130 to 752 s each on 16 vCPUs (AMD EPYC, Intel Xeon).", "HSE06 single point, 4 runs (169 atoms): 419 to 652 s each on 16 vCPUs (AMD EPYC)."]}